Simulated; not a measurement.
{"formula": "Sc7Rh2Bi2", "space_group": "Imm2", "property": "magnetic ground state among collinear orders", "method": {"name": "r²SCAN", "program": "dft", "known_error": "On metals with no moment on V to Ni or in an f shell in our tests, it told rightly whether a magnet has a net moment or is an antiferromagnet in 4 of 7, gave moments to 7 of 18 that have no magnetic order, and made weak magnets' moments several times too large. Its competing phases and elements may have used any of our builds. Put on one zero, their energies agreed within 0.13 meV per atom in nine of ten, but about one magnetic run in fifty ended in another state."}, "notes": ["The moments are spins alone, and a site's is that within a sphere whose radius is about 0.4 of its atom's shortest bond.", "A label such as Sc1 counts that element's sites, in the structure's order.", "The values with spin–orbit coupling rest on a further run, with no atom moved and the spins started along c. All the others leave it out.", "r²SCAN can give a metal moments that are too large, or that the real one lacks, and can choose the wrong order."], "caution": "Some of these results are doubtful; see the notes after them.", "structure": {"cell": {"a": 3.583, "b": 15.276, "c": 9.189}, "sites": [["Sc", "2a", 0, 0, 0], ["Sc", "4d", 0, 0.1339, 0.4299], ["Sc", "4d", 0, 0.3177, 0.6356], ["Sc", "4d", 0, 0.3446, 0.2755], ["Rh", "4d", 0, 0.2384, 0.947], ["Bi", "2a", 0, 0, 0.6728], ["Bi", "2b", 0, 0.5, 0.768]], "relaxed_in": "r²SCAN", "starting_structure": "a calculated one from the Alexandria database"}, "values": {"magnetic_order": "antiferromagnetic", "kind_of_order_is_decided_in_this_method": true, "net_moment_μB_per_formula_unit": 0.0, "site_moments_μB": {"Sc1": [0.42, -0.42], "Sc2": [0.12, -0.12], "Sc3": [0.09, -0.09]}, "with_spin_orbit": {"sizes_of_spin_moments_μB": {"Sc": {"from": 0.03, "to": 0.42}}}, "without_it_on_the_same_k_points": {"sizes_of_spin_moments_μB": {"Sc": {"from": 0.03, "to": 0.42}}}, "list_of_orders": [{"order": "the ground state's order (spins opposed in none of the Sc1–Sc1 pairs at 3.58 Å and all at 9.09 Å)", "energy_meV_per_magnetic_atom": -9.3}, {"order": "spins opposed in none of the Sc1–Sc1 pairs at 3.58 Å and half at 9.09 Å", "energy_meV_per_magnetic_atom": -2.6}, {"order": "parallel spins", "energy_meV_per_magnetic_atom": 0}, {"order": "spins opposed in half of the Sc1–Sc1 pairs at 3.58 Å and half at 9.09 Å (0.2 μB on Sc)", "energy_meV_per_magnetic_atom": 39}]}, "ground_state": {"method": "r²SCAN", "program": "dft", "energy_above_hull_meV_per_atom": 87}, "notes_on_the_results": {"notes": ["By their coarse meshes of k-points, the list's energies can be several meV off.", "Spins are parallel out to 7.17 Å, and opposed in all of the Sc1–Sc1 pairs at 9.09 Å and in none at 9.19 Å. The spins form alternating (010) layers, 7.6 Å apart.", "This is the lowest state found from seven collinear starts. The list's distances and energies, per magnetic atom, are from rougher runs with fewer k-points, on the structure relaxed from parallel spins. With the full k-points, and relaxed only where that promised a gain, this state lies 12.1 meV per magnetic atom below parallel spins. Relaxing this order promised next to no gain, so its structure is the one to which the parallel start relaxed. The list leaves out further states, from +45 up. The atoms that count as magnetic here are 1/7 of the Sc."]}}